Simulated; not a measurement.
{"formula": "LiPuH2Cl8", "space_group": "P-1", "property": "effective masses", "method": {"name": "r²SCAN+rVV10 without spin–orbit coupling or phonons, as the bare bands' conductivity masses, averaged over each edge's carriers at 300 K", "program": "The DFT code and BoltzTraP2 26.3.1"}, "notes": ["A carrier's mass is the harmonic mean over directions.", "The distance to the next band is the least at one k-point, among the states within 0.1 eV of the edge.", "The moments are held in their order, which a real crystal may have lost at 300 K. Another order, even of nearly the same energy, can halve or double a heavy mass.", "Values are capped at 50 mₑ. A heavier mass is only rough, and the interpolation's noise can make it far too light.", "In reality an actinide's 5f bands are much changed by spin–orbit coupling and by correlation, which are left out, so the figures for any edge that is made of them are only a rough guide.", "The remaining notes are on the crystal's structure and ground state.", "A partly filled 5f shell has several states in r²SCAN, and a calculation can end in one that is up to 0.1 eV per atom above the lowest, with another gap and another ranking of the magnetic orders.", "r²SCAN puts the filled 5f levels of plutonium too high and the empty ones too low, so the real gap may be much wider than r²SCAN's, as it was by 1.5 to 2 eV in our tests of three dioxides.", "r²SCAN+rVV10 can choose the wrong magnetic order, or give one to a crystal that really has none."], "caution": "Some of these results are doubtful; see the notes after them.", "values": {"electron_mass_mₑ": "over 50", "electron_masses_by_direction_mₑ": {"along a": "over 50", "at 9° from [01−1]": "over 50", "at 17° from [011]": "over 50"}, "electron_density_of_states_mass_mₑ": 25, "effective_density_of_conduction_states_at_300_K_per_cm3": 3.1e+21, "distance_to_the_next_conduction_band_of_its_spin_eV": 0.24, "hole_mass_mₑ": 9.1, "hole_masses_by_direction_mₑ": {"along a": 3.4, "at 18° from the normal to the ac plane": "over 50", "at 18° from c": "over 50"}, "hole_density_of_states_mass_mₑ": 10, "effective_density_of_valence_states_at_300_K_per_cm3": 8.2e+20, "distance_to_the_next_valence_band_of_its_spin_eV": 0.0}, "structure": {"cell": {"a": 5.995, "b": 6.3, "c": 7.36, "alpha": 90.09, "beta": 89.85, "gamma": 90.28}, "sites": [["Li", "1a", 0, 0, 0], ["Pu", "1b", 0, 0, 0.5], ["H", "2i", 0.2731, 0.6491, 0.8265], ["Cl", "2i", 0.2312, 0.1688, 0.747], ["Cl", "2i", 0.2331, 0.1644, 0.252], ["Cl", "2i", 0.2514, 0.6845, 0.505], ["Cl", "2i", 0.2621, 0.6763, 1.0011]], "relaxed_in": "r²SCAN+rVV10", "starting_structure": "a calculated one from the Alexandria database"}, "ground_state": {"method": "r²SCAN+rVV10", "program": "dft", "energy_above_hull_meV_per_atom": 36, "magnetic_order": "antiferromagnetic"}, "notes_on_the_results": {"notes": ["Electrons: 790 mₑ along a, 49000 at 9° from [01−1] and over 100000 at 17° from [011], with a harmonic mean of 2300. Their density-of-states mass, with all bands and valleys, is 24.6 mₑ. At the edge's own wavevector, the next band of its spin lies 0.27 eV higher. Among the states within 0.1 eV of the edge, that vertical distance falls to about 0.24 eV.", "Holes: 3.40 mₑ along a, 50 at 18° from the normal to the ac plane and 69 at 18° from c, with a harmonic mean of 9.14. Their density-of-states mass, with all bands and valleys, is 10.2 mₑ. At the edge's own wavevector, the next band of its spin lies 0.03 eV lower. Among the states within 0.1 eV of the edge, that vertical distance falls to zero.", "The gap of these bands, 1.16 eV, is well under HSE06's, 2.35, so their edges may be other states than the real ones, or have other shapes.", "The magnetic cell is twice as large as the crystal's primitive cell. That folds the bands, so the next band can be the same one, brought from another wavevector.", "The remaining notes are on the crystal's structure and ground state.", "The ground state's moments on plutonium are the spins alone, without the orbital moments that spin–orbit coupling brings. The real moments on plutonium, and their order, may be quite different, or they may vanish."], "on_the_method": {"known_error": "We have no test on magnets or on bands as narrow as its electrons' and holes', whose masses depend strongly on the functional, and whose real carriers often hop as small polarons."}}, "run_times": {"this_property": ["r²SCAN+rVV10 single point with band energies, 4 runs (24 atoms, 72 k-points, spin-polarised): from 4.2 min (bands at 58 k-points) to 5.8 min (bands at 320 k-points) on 16 vCPUs (AMD EPYC), summing to 21 min.", "BoltzTraP2, band interpolation and Boltzmann transport (24 atoms, 26 bands, 307 irreducible k-points): 6 s on 4 vCPUs (AMD EPYC).", "Together these used 5.6 vCPU-hours."]}}